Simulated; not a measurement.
{"step": "AlBrI3* → AlBrI2* + I*", "face": "Al₃Ta(110)", "about": "Part of a network of reactions for the thermal atomic layer deposition of Al3Ta on itself. The slab was cut from the crystal at rev-vdW-DF2's lattice (a = 3.846, c = 8.550 Å), and is 8.1 Å thick, with its lowest 57% of atoms held and Al outermost. In rev-vdW-DF2 it had the lowest surface energy of 23 endings of 9 low-index faces that aren't polar, each in its smallest cell, at chemical potentials midway between those of the film's equilibria with its two neighbouring solids. In rev-vdW-DF2's tests of this slab with Cl, CO and an adatom, a finer k-mesh than the energies' moved an energy of adsorption by up to 0.01 eV (0.7%), a wider cell (where the site was the same) by 0.01 eV (0.6%), and more held layers by 0.04 eV (2.3%), where the percentages are of those energies' mean size.", "method": "Plane-wave PAW DFT in our DFT code. rev-vdW-DF2 made the structures and vibrations, from starts that learned potentials proposed, and r²SCAN+rVV10, optB88-vdW and RPBE are single points on those structures. optB88-vdW is close kin to rev-vdW-DF2, so their agreement shows little, and RPBE has no dispersion, so it binds large fragments too weakly. A star marks what is adsorbed. Each fragment is alone in its cell on a clean face, where a film that grows is crowded and rough. Energies are electronic, with no zero-point energy unless they say so. The slab is Al66Ta18, with its lowest 48 atoms held, in a cell of 1.40 nm² by 27.5 Å, with a dipole correction. Its k-mesh is 2×2 shifted for structures and 3×3 for energies, which are extrapolated from a Gaussian smearing of 0.2 eV. Each energy had a search for lower electronic states. rev-vdW-DF2's also tested for a magnet, and the other methods have spin only where it found one. Wavenumbers are with the slab held still, so by the reduced mass the stretch of a bond to one of its atoms is too low, by up to about half where that atom is much the lighter. Reactants and products are each at their lowest found, and apart, from runs that aren't among those timed here. Atoms count as bonded within 1.22 times the sum of their covalent radii plus 0.1 Å, and hollows of different stacking aren't told apart.", "search": "The learned potential PET-MAD began 18 scans and 40 guesses with the bonds half made, and refined the lowest, which it also tried at 24 other places. Another learned potential climbed from 32 copies of the lowest tops. A second search began from a low pose of AlBrI3* that DFT had relaxed, and DFT also tried pulling that apart. DFT tried 3 of the lowest paths, and a lower one may exist. Moves between sites and conformers are taken to be faster than the step. One calculator jumped between all these structures, which is the likely cause of any warning on its trajectory's energy.", "known_errors": ["Against 15 barriers of small molecules on Ru, Rh, Ir and NiAl, derived from measurements (three are those of functionals that match molecular beams, one of them RPBE), the mean absolute error was 0.41 eV (46% of the mean size) in rev-vdW-DF2, 0.50 (55%) in r²SCAN+rVV10, 0.35 (39%) in optB88-vdW and 0.16 (18%) in RPBE. On average rev-vdW-DF2 put the 7 from the gas 0.56 eV (77%) too low, the 5 splittings on the surface 0.29 eV (31%) too low and the 3 recombinations 0.28 eV (22%) too high. In rev-vdW-DF2, 29 differences between them of over 0.2 eV (0.87 on average) were 58% off, and 86% had the right sign. So rev-vdW-DF2 missed our pass mark (0.2 eV and 25%, with differences under 50% off and 85% right in sign). RPBE met it. Trends between faces are barely tested. No measured case had a halogen, a precursor or a large ligand, or was on Mo or a silicide.", "In all 26 whole reactions that were checked against tabulated enthalpies (of metal halides, carbonyls and RuO₄), all four methods put the way from the gaseous precursor to the film too far uphill, by a mean 1.6 to 1.9 eV a molecule (47% to 57% of the mean size). Their spread doesn't show this error, and how it's shared among the steps is unknown.", "A random 162 steps were searched again on PET-MAD alone, about three times as hard and from another seed. In rev-vdW-DF2 its top was over 0.1 eV lower (about 14% of a typical barrier) in 24, and that much higher in 11. Only 10 of the lower ones were converged saddles that lead to the products, and those were at most 0.5 eV lower.", "As a test of the program alone, VASP made r²SCAN+rVV10 single points on the same structures for 1099 steps of smaller fragments without spin. Its barriers differed from our DFT code's by a mean 0.004 eV (0.6% of their mean size), and by at most 0.03."], "outcome": "The top is a saddle that was converged on DFT's forces, with a negative curvature along its mode. DFT relaxations from its two sides gave the structures before and after it. Those could stop at 0.05 eV/Å, so either may be a shelf and no true minimum. The Al–I distance is already 3.35 Å in the minimum before this saddle, which is past what counts as a bond. ", "top_above_the_reactants_eV": {"rev-vdW-DF2": 0.06, "r²SCAN+rVV10": 0.07, "optB88-vdW": 0.05, "RPBE": 0.04, "range": "0.03 eV, of values near zero (0.02 eV without RPBE)"}, "reaction_energy_eV": {"rev-vdW-DF2": -0.69, "r²SCAN+rVV10": -0.81, "optB88-vdW": -0.7, "RPBE": -0.93, "range": "0.24 eV, 31% of their mean size (0.12 eV without RPBE)", "signs": "agree"}, "rates": {"about": "By transition-state theory, at kT/h over the highest in free energy of the top and the two sides, with no tunnelling, diffusion or count of equivalent paths. Where two fragments meet, a constant is per site, and is to be multiplied by both coverages. The adsorbate's atoms vibrate harmonically on a rigid slab, with imaginary modes and those under 50 cm⁻¹ raised to that, which understates the entropy of what is loosely bound.", "°C": [200, 300, 400], "forward": {"rev-vdW-DF2_zero_point_change_to_the_top_eV": 0.0, "rev-vdW-DF2_prefactor_over_the_top_at_300_°C_per_s": "1.4e+12", "log10_rate_constant_per_s": {"rev-vdW-DF2": [11.5, 11.6, 11.7], "r²SCAN+rVV10": [11.4, 11.5, 11.6], "optB88-vdW": [11.6, 11.7, 11.8], "RPBE": [11.7, 11.8, 11.8], "range": [0.3, 0.3, 0.2], "range_without_RPBE": [0.2, 0.2, 0.2]}}, "backward": {"rev-vdW-DF2_zero_point_change_to_the_top_eV": 0.0, "rev-vdW-DF2_prefactor_over_the_top_at_300_°C_per_s": "1.6e+12", "log10_rate_constant_per_s": {"rev-vdW-DF2": [4.2, 5.6, 6.6], "r²SCAN+rVV10": [2.8, 4.4, 5.6], "optB88-vdW": [4.2, 5.6, 6.6], "RPBE": [1.9, 3.7, 4.9], "range": [2.3, 1.9, 1.7], "range_without_RPBE": [1.4, 1.2, 1.0]}}}, "in_rev-vdW-DF2": {"apart": {"AlBrI3*": "Al to 4 Al and 1 Ta; Br to 2 Al; I to 2 Al", "AlBrI2*": "Al to 4 Al and 1 Ta; Br to 1 Al; I to 1 Al (×2)", "I*": "I to 2 Al"}, "along_the_path": {"before": {"eV_against_the_top_on_the_structures_mesh": -0.04, "parting_Al1–I4_Å": 3.35, "bonded": "Al to 4 Al and 1 Ta; I to 2 Al (×2)"}, "top": {"eV_against_the_top_on_the_structures_mesh": 0.0, "parting_Al1–I4_Å": 3.76, "bonded": "Al to 4 Al and 1 Ta; Br to 1 Al; I to 1 Al; I to 2 Al"}, "after": {"eV_against_the_top_on_the_structures_mesh": -0.54, "parting_Al1–I4_Å": 4.02, "bonded": "Al to 4 Al and 1 Ta; Br to 1 Al; I to 1 Al; I to 2 Al (×2)"}}, "at_the_top": {"bonds_to_the_slab_Å": {"Al1–Ta(s)": [2.72], "Al1–Al(s)": [2.93, 3.0, 3.03, 3.06], "Br2–Al(s)": [3.02], "I4–Al(s)": [2.75], "I5–Al(s)": [2.77, 3.15]}, "own_bonds_Å": {"Al1–Br2": 2.39, "Al1–I3": 2.62, "Al1–I5": 2.98}, "bader_charge_e": -1.52, "bader_charges_e": {"Al1": 1.24, "Br2": -0.77, "I3": -0.68, "I4": -0.64, "I5": -0.67}, "work_function_eV": {"clean": 4.01, "with_it": 4.81}, "d_band_centre_of_the_bonded_atoms_when_clean_eV": 0.47, "largest_move_of_a_slab_atom_Å": 0.2, "wavenumbers_cm-1": "16i 20 25 41 53 61 66 74 84 95 97 114 181 294 325", "structure_Å": "Al1 0.00 0.00 1.56; Br2 -1.94 -0.79 2.72; I3 2.21 -0.12 2.97; I4 0.44 -3.63 2.41; I5 -0.42 2.78 2.55; Ta(s) -0.07 -0.09 -1.17; Al(s) 1.33 -2.34 0.16; Al(s) -1.49 2.14 0.08; Al(s) -1.48 -2.25 0.11; Al(s) 1.32 2.11 0.02"}}, "doubts": ["Some of these results are doubtful; see the notes after them."], "notes_on_the_results": {"doubts": ["AlBrI3* is 0.43 eV higher in rev-vdW-DF2 in the lowest pose found with no bond past the usual limit."]}, "run_times": ["a search for a fragment's poses with the learned potential PET-MAD (89 atoms): 549 s on 16 vCPUs (Intel Xeon).", "a search for a step's saddles with the learned potential PET-MAD, 2 runs (89 atoms): 964 to 1,502 s each on 16 vCPUs (AMD EPYC).", "rev-vdW-DF2 search for a saddle and its ends in our DFT code, with the learned potential PET-MAD choosing the steps, 4 runs (89 atoms): 384 to 3,218 s each on 16 vCPUs (AMD EPYC, Intel Xeon).", "rev-vdW-DF2 relaxation of a slab in our DFT code (84 atoms): 35 s on 16 vCPUs (AMD EPYC).", "rev-vdW-DF2 single point on a slab in our DFT code, with a search for lower electronic states, 3 runs (84 to 89 atoms): 17 to 562 s each on 16 vCPUs (AMD EPYC, Intel Xeon).", "r²SCAN+rVV10 single point on a slab in our DFT code, with a search for lower electronic states, 2 runs (84 to 89 atoms): 101 to 140 s each on 16 vCPUs (AMD EPYC).", "optB88-vdW single point on a slab in our DFT code, with a search for lower electronic states, 2 runs (84 to 89 atoms): 38 to 44 s each on 16 vCPUs (AMD EPYC).", "RPBE single point on a slab in our DFT code, with a search for lower electronic states, 2 runs (84 to 89 atoms): 43 to 50 s each on 16 vCPUs (AMD EPYC).", "searches for saddles and their ends with a learned potential, and not DFT (89 atoms): 25 s on one shared H100.", "rev-vdW-DF2 force constants of an adsorbate by finite differences in our DFT code (89 atoms): 1,387 s on 16 vCPUs (Intel Xeon)."]}